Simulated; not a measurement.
{"property": "adsorption energy", "adsorbate": "Sr(C5Me5)2", "adsorbate_name": "bis(pentamethylcyclopentadienyl)strontium", "adsorbate_formula": "C20H30Sr", "surface": "α-cristobalite SiO₂(101) with 4.9 single silanols per nm²", "series": ["Adsorption of Sr(C5Me5)2 on the metals, nitrides and oxides that meet in selective deposition, changing the surface"], "definition": "The energy of the slab with one adsorbate, less those of the relaxed clean slab and the free adsorbate, so that a negative one means binding. It has no zero-point, thermal or spin–orbit term.", "method": "Plane-wave PAW DFT, with a dipole correction and Gaussian smearing of 0.01 eV, extrapolated to none. r²SCAN+rVV10 relaxed the slabs at a cutoff of 570 eV with the Γ point. rev-vdW-DF2, RPBE-D3, HSE06-D3 and ωB97M-V are self-consistent single points on those structures, at 510 eV (570 for ωB97M-V). D3 is the dftd3 library's, with zero damping for RPBE and Becke–Johnson damping for HSE06. The free adsorbate is in a box, at Γ, relaxed from a conformer that the learned potential OrbMol chose. The DFT code's cutoffs are the middle of a smooth edge, and its single points have its search for lower electronic states. The slab's runs have no spin, and that with the adsorbate was tested for a magnetic state.", "slab": "The slab was cut from the bulk crystal, with two sheets of tetrahedra. Its lowest layers are held at the bulk's places, and their cut bonds are capped with H. Its top was annealed with the learned potential PET-MAD-S 1.6, and r²SCAN+rVV10 then chose among several forms. Its cell has 64 O, 32 Si and 16 H, and one adsorbate on one side, which is 0.61 per nm².", "search": "The learned potential PET-MAD with D3 and another learned potential proposed poses from 240 starts and 48 further moves. DFT took a few steps in 15 trials, and went on to relax 6. The search was for the whole molecule, and didn't look for its reactions, whose products may lie much lower. A further search with PET-MAD, from 80 more starts, let the molecule's ligands slip on its metal, and DFT's trials include its best whole poses. Starts were put in contact, so a barrier may lie between the gas and a structure here.", "known_errors": "Against 14 measured energies of small molecules on hydroxylated silica, r²SCAN+rVV10 failed our check. It missed them by 0.51 eV on average (95% of their mean), mostly binding too strongly, and changes between like cases by 0.30 eV (326%). The other methods' errors in the energies were 83% in rev-vdW-DF2, 78% in RPBE-D3, 101% in HSE06-D3 and 93% in ωB97M-V. All but one of those cases set a powder against the best site of a small patch of glass, which has deep hollows and strained Si. They leave out additions across a Si–O bond, by a rule made after the first results. On quartz, the one crystal, r²SCAN+rVV10's error was 5%. None of those adsorbates had Sr. In 76 adsorptions of molecules on silicon and, less often, its oxide and nitride, mostly weak ones, the mean differences from our values corrected to CCSD(T) were 8% (0.05 eV) for r²SCAN+rVV10, 10% for rev-vdW-DF2, 12% for ωB97M-V, 15% for RPBE-D3 and 17% for HSE06-D3. In 70 random cases, two searches that were at least as thorough as this one differed by over 0.05 eV in five (by up to 1.2 eV, or about 50%), and in a sixth only one of them found a minimum with the molecule whole. So a lower structure is missed in a few per cent or more. In 25 cases, 1.3 to 2 times the area moved the energy by 0.02 eV on average (1%), and 0.19 at most. In 27 cases on nine crystalline faces, a slab half as thick again moved it by 0.01 eV on average (1%) and 0.08 at most, but on rutile TiO₂(110) the thickness moved it by up to 0.3 eV (12%).", "adsorption_energy_eV": {"r²SCAN+rVV10": -1.4, "rev-vdW-DF2": -1.12, "RPBE-D3": -1.1, "HSE06-D3": -1.35, "ωB97M-V": -1.43}, "agreement": "The 5 functionals agree on the sign. They span 0.33 eV, or 24% of r²SCAN+rVV10's value.", "lower_product_from_another_start": {"about": "So in r²SCAN+rVV10 the whole adsorbate is at best metastable. The barrier to this wasn't calculated and may be high, and other products may lie lower.", "binding": "It is split into C10H15Sr (bonded to the surface's O) and C10H16 (with H from the slab, with no bond to the surface). Within the adsorbate 5 Sr–C bonds opened. Within the slab 1 O–H bond opened.", "energy_from_the_same_zero_eV": {"r²SCAN+rVV10": -2.4, "rev-vdW-DF2": -2.2, "RPBE-D3": -2.26, "HSE06-D3": -2.45, "ωB97M-V": -2.52}}, "log10_of_the_desorption_rate_per_s": {"about": "Only an estimate, which takes the binding energy for the barrier. Its prefactor of 1e16 per second is assumed, and could be off by two or three powers of ten. Each 0.1 eV of error in the energy is about another, and r²SCAN+rVV10 mostly binds too strongly, so the true rate is probably higher, and may lie outside the range. A reaction may come first.", "150 °C": {"r²SCAN+rVV10": -1, "range_over_the_functionals": [-1, 3]}, "300 °C": {"r²SCAN+rVV10": 4, "range_over_the_functionals": [3, 6]}}, "in_r²SCAN+rVV10": {"geometry": {"about": "A bond here is a distance within 0.4 Å of the sum of two covalent radii, or 0.3 Å with H.", "binding": "Its Sr is bonded to 2 O of the surface.", "bonds_to_the_surface": {"adsorbate Sr (which had bonds to 10 C) to surface O (which had bonds to 1 H and 1 Si)": {"ang": [2.79, 2.97], "bond_index_ICOBI": [0.07, 0.06]}}, "height_of_its_lowest_C_over_the_outermost_O_ang": 0.63, "its_most_changed_bonds_free_and_adsorbed_ang": {"Sr–C": [[2.763, 3.071], [2.759, 3.022], [2.759, 2.944], [2.759, 2.922]], "C–C": [[1.421, 1.409], [1.42, 1.41], [1.421, 1.429], [1.498, 1.506]]}, "largest_move_in_the_slab_but_for_H_ang": {"O": 0.47}, "shortest_distance_to_its_periodic_images_ang": 4.05}, "parts_of_the_energy_eV": {"straining_the_slab": 0.43, "straining_the_adsorbate": 0.64, "between_its_periodic_images_without_the_slab": -0.02, "joining_the_two_in_those_shapes": -2.45}, "rVV10's_term_within_the_whole_eV": -0.79, "bader_charges_e": {"net_on_the_adsorbate's_atoms": 0.13, "at_its_closest_bonds_before_and_after": {"adsorbate Sr (which had bonds to 10 C)": [1.5, 1.56], "surface O (which had bonds to 1 H and 1 Si)": [-1.46, -1.5]}}, "dipole_of_the_free_adsorbate_debye": 2.57, "shift_of_the_vacuum_level_on_adsorption_eV": 0.25, "other_relaxed_structures": [{"binding": "Its Sr is bonded to 2 O of the surface.", "closest_bonds": ["adsorbate Sr (which had bonds to 10 C) to surface O (which had bonds to 1 H and 1 Si), 2.85 Å", "adsorbate Sr (which had bonds to 10 C) to surface O (which had bonds to 1 H and 1 Si), 2.92 Å"], "energy_from_the_same_zero_eV": -1.37}, {"binding": "No atom of it is within bonding distance of the surface, and it has no ordinary hydrogen bond.", "energy_from_the_same_zero_eV": -1.13}], "structure": {"about": "In Å, from the slab's nearest atom, with z along the outward normal.", "cell_ang": [[12.857, 0.0, 0.0], [-2.052, 12.692, 0.0], [0.0, 0.0, 32.0]], "adsorbate": ["Sr 1.44 1.65 1.42", "C 1.42 -2.05 2.72", "C 0.50 -0.89 2.58", "C 0.28 0.13 3.54", "C 0.88 0.16 4.90", "C -0.80 0.95 3.08", "C -1.42 2.10 3.80", "C -1.27 0.40 1.87", "C -2.45 0.89 1.08", "C -0.48 -0.74 1.55", "C -0.90 -1.89 0.67", "H 0.92 -2.93 3.15", "H 1.82 -2.38 1.75", "H 2.27 -1.83 3.36", "H 0.96 1.18 5.30", "H 0.26 -0.41 5.61", "H 1.88 -0.27 4.93", "H -2.48 1.92 4.00", "H -1.36 3.05 3.26", "H -0.94 2.26 4.77", "H -2.98 1.67 1.65", "H -2.16 1.30 0.11", "H -3.17 0.09 0.88", "H -0.05 -2.40 0.21", "H -1.58 -1.58 -0.14", "H -1.44 -2.65 1.25", "C 3.78 1.80 4.63", "C 3.23 2.61 3.49", "C 2.16 3.54 3.53", "C 1.38 3.96 4.73", "C 2.17 4.26 2.31", "C 1.37 5.51 2.06", "C 3.27 3.80 1.53", "C 3.75 4.40 0.25", "C 3.91 2.77 2.25", "C 5.19 2.08 1.91", "H 3.13 1.83 5.50", "H 4.76 2.19 4.94", "H 3.94 0.75 4.36", "H 1.86 4.82 5.22", "H 1.31 3.18 5.49", "H 0.37 4.28 4.48", "H 0.28 5.37 2.19", "H 1.55 5.93 1.07", "H 1.64 6.30 2.77", "H 4.82 4.23 0.13", "H 3.27 4.01 -0.65", "H 3.60 5.48 0.24", "H 6.00 2.41 2.58", "H 5.14 0.99 2.02", "H 5.51 2.28 0.89"], "nearest_atoms_of_the_slab": ["H 0.00 0.00 0.00", "H 0.59 4.38 0.39", "H -3.33 2.98 -0.05", "O 2.65 2.20 -2.23", "O -2.80 1.46 -2.31", "O -0.16 -4.05 -1.78", "O 1.50 5.56 -1.81", "O -1.41 -0.69 -2.61", "O 5.24 2.25 -1.78", "O 4.03 5.73 -2.58", "O 5.79 6.80 -0.84", "O 0.32 0.47 -0.84", "O -3.51 3.55 -0.80", "O 0.95 -1.67 -2.31", "O 3.58 0.63 -0.38", "O 0.25 3.81 -0.32", "O 6.36 4.63 -2.30", "O -3.90 -0.92 -1.79", "Si 0.12 -0.28 -2.26", "H 3.73 -0.32 -0.32", "Si 3.93 1.30 -1.83", "Si 5.58 6.05 -2.27", "H 6.67 6.71 -0.44", "Si 0.85 -3.22 -2.73", "Si -3.63 2.84 -2.26", "Si 2.55 6.34 -2.75", "Si 0.28 4.50 -1.80", "Si -2.89 -0.09 -2.75"]}}, "orbital_levels_from_the_vacuum_eV": {"about": "A thin slab's edges differ from a thick crystal's, and may be those of either face. An empty level within 1.2 eV of the vacuum is left out.", "r²SCAN+rVV10": {"clean_slab_over_the_whole_zone": {"highest_filled": -8.31, "lowest_empty": -1.59}, "free_adsorbate": {"highest_filled": -4.33, "lowest_empty": -1.28}, "with_the_adsorbate_on_the_mesh": {"highest_filled": -4.43, "lowest_empty": -1.84, "shares_of_those_on_the_adsorbate": [0.97, 0.17]}}, "HSE06": {"clean_slab_over_the_whole_zone": {"highest_filled": -9.17, "lowest_empty": -1.4}, "free_adsorbate": {"highest_filled": -4.77, "lowest_empty": -1.39}, "with_the_adsorbate_on_the_mesh": {"highest_filled": -4.86, "lowest_empty": -1.64, "shares_of_those_on_the_adsorbate": [0.97, 0.26]}}}, "runs_below": "They are those on the slab with its adsorbate, and any that ran out of memory. The references' had like inputs, and are left out with their warnings. The first steps were stopped after six on purpose, which the DFT code can call a failure.", "run_times": ["relaxations with a learned potential, and not DFT (163 atoms): 80 s on one shared H100.", "search for poses with the learned potential PET-MAD-S 1.6.0 and D3, 2 runs (163 atoms): 3,783 to 4,035 s each on 16 vCPUs (AMD EPYC).", "r²SCAN+rVV10 first steps from several poses in the DFT code, 5 runs (163 atoms): 113 to 670 s each on 8 vCPUs (AMD EPYC, Intel Xeon).", "r²SCAN+rVV10 relaxation, 7 runs (163 atoms): 270 to 730 s each on 8 vCPUs (AMD EPYC).", "run in the DFT code that needed more memory, 4 runs: 118 to 163 s each on 8 vCPUs (AMD EPYC).", "r²SCAN+rVV10 single point, 4 runs (163 atoms): 61 to 178 s each on 16 vCPUs (AMD EPYC).", "rev-vdW-DF2 and RPBE single points, 2 runs (163 atoms): 78 s each on 8 vCPUs (AMD EPYC).", "HSE06 single point, 2 runs (163 atoms): 15 to 20 s each on one H200.", "ωB97M-V single point, 2 runs (163 atoms): 22 s each on one H200."]}